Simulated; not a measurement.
{"formula": "Sm2OS2", "space_group": "P2_1/c", "property": "lattice thermal conductivity", "of": {"temperature_K": 600}, "method": {"name": "the phonons' Boltzmann equation with three-phonon, four-phonon and isotope scattering, and wave-like tunnelling between branches, on forces from r²SCAN", "program": "Our DFT code, phono3py 4.13 and FourPhonon 1.3, with our own scripts for the force constants", "known_error": "In our test of r²SCAN near 300 K on 44 crystals that are bonded in three dimensions, it lay typically 13% above single crystals' measured values and 50% above polycrystals', and one in ten was off by a factor of 2."}, "notes": ["The crystal is taken as perfectly ordered, and any mixing of its elements on one kind of site, as in a solid solution, would usually lower the conductivity, and greatly if their masses differ widely.", "The conductivity is a mean over directions, for the perfect lattice as it is at 0 K, whether or not that survives to this temperature.", "The force constants were fitted to the forces in 70 randomly displaced supercells, with Born charges found by perturbation theory in our DFT code with r²SCAN.", "The strongest bonds set the cubic forces' share, which says little of a loosely held atom.", "The carriers' medians are weighted by the heat that each mode carries, and that of the free path needn't be the product of the other two. These medians follow whichever modes still carry the heat, so more scattering can raise them.", "Branches are counted from the lowest at each wavevector.", "The phonons' mesh has 343 wavevectors, and a listed mode's share of the heat is that of all its equivalent wavevectors together. The modes nearest Γ also stand for the longer waves that the mesh misses, so their shares, and those of the lowest frequencies, depend on the mesh.", "Tunnelling between branches is in the conductivity, and is left out of the shares of the heat and of the medians.", "The 4f levels of Sm, which scatter phonons and hold heat in a real crystal, are left out.", "An element's sites are numbered in the order in which the structure lists them.", "Wavevectors q are in the reciprocal axes of the conventional cell.", "Our tests of these vibrations against measurement had no crystal with a partly filled 4f shell in the core.", "The remaining notes are on the crystal's structure and ground state.", "Sm is calculated as trivalent, with its 4f electrons held in the core, so their moment and levels are left out. Its PAW file is pslibrary's, regenerated with an added f projector that was set by agreement with VASP.", "Sm's empty 4f level may really lie below the conduction band, and narrow the gap.", "The gap in r²SCAN is usually too narrow, unless a real 4f level lies inside it."], "caution": "The crystal's structure or ground state is in some doubt; see the notes after the results.", "structure": {"cell": {"a": 8.442, "b": 7.071, "c": 6.998, "beta": 99.01}, "sites": [["Sm", "4e", 0.079, 0.1389, 0.3173], ["Sm", "4e", 0.362, 0.5549, 0.249], ["O", "4e", 0.117, 0.0875, 0.6493], ["S", "4e", 0.1777, 0.6401, 0.5681], ["S", "4e", 0.4224, 0.2237, 0.4706]], "relaxed_in": "r²SCAN", "starting_structure": "a calculated one from the Materials Project"}, "values": {"conductivity_W_per_m_K": 1.9, "conductivity_by_axis_W_per_m_K": {"a": 1.7, "b": 2.1, "c": 1.8}, "principal_conductivities_W_per_m_K": [1.6, 1.9, 2.1], "isotopically_pure_conductivity_W_per_m_K": 1.9, "conductivity_in_100_nm_grains_W_per_m_K": 1.5, "conductivity_by_axis_within_one_100_nm_grain_W_per_m_K": {"a": 1.3, "b": 1.7, "c": 1.5}, "frequency_below_which_heat_is_carried_in_100_nm_grains_cm-1": {"50%": 53, "90%": 156}, "percent_of_heat_by_the_lowest_three_branches_in_100_nm_grains": 63, "lattice_thermal_diffusivity_mm2_per_s": 0.96, "isochoric_heat_capacity_MJ_per_m3_K": 1.95, "heat_carriers": {"median_free_path_nm": 18, "median_speed_km_per_s": 2.3, "median_lifetime_ps": 7.2, "percent_of_heat_capacity_that_carries_half_the_heat": 0.75}, "frequency_below_which_heat_is_carried_cm-1": {"50%": 44, "90%": 137}, "percent_of_heat_by_frequency_cm-1": {"0 to 25": 17, "25 to 50": 40, "50 to 75": 19, "75 to 100": 7, "100 to 125": 6, "125 to 150": 4, "150 to 175": 2, "175 to 200": 1, "200 to 225": 1, "over 225": 4}, "percent_of_heat_by_branch": {"1": 25, "2": 23, "3": 22, "4": 2, "5": 2, "6": 1, "7 to 60": 23}, "modes_that_carry_the_most_heat": [{"branch": 3, "at": "q = (0, 1/7, 0)", "equivalent_wavevectors": 2, "frequency_cm-1": 33, "speed_km_per_s": 4.8, "lifetime_ps": 25, "percent_of_heat": 4.2}, {"branch": 3, "at": "q = (1/7, 0, 0)", "equivalent_wavevectors": 2, "frequency_cm-1": 27, "speed_km_per_s": 4.7, "lifetime_ps": 22, "percent_of_heat": 2.7}, {"branch": 3, "at": "q = (1/7, 1/7, 0)", "equivalent_wavevectors": 4, "frequency_cm-1": 44, "speed_km_per_s": 4.5, "lifetime_ps": 11, "percent_of_heat": 2.6}, {"branch": 3, "at": "q = (0, 1/7, 1/7)", "equivalent_wavevectors": 4, "frequency_cm-1": 48, "speed_km_per_s": 4.7, "lifetime_ps": 7.5, "percent_of_heat": 2.0}, {"branch": 3, "at": "q = (0, 0, 1/7)", "equivalent_wavevectors": 2, "frequency_cm-1": 34, "speed_km_per_s": 4.7, "lifetime_ps": 12, "percent_of_heat": 2.0}, {"branch": 1, "at": "q = (1/7, 0, 0)", "equivalent_wavevectors": 2, "frequency_cm-1": 14, "speed_km_per_s": 2.6, "lifetime_ps": 51, "percent_of_heat": 1.9}, {"branch": 1, "at": "q = (0, 1/7, 1/7)", "equivalent_wavevectors": 4, "frequency_cm-1": 24, "speed_km_per_s": 2.4, "lifetime_ps": 26, "percent_of_heat": 1.8}, {"branch": 2, "at": "q = (1/7, 1/7, 0)", "equivalent_wavevectors": 4, "frequency_cm-1": 24, "speed_km_per_s": 2.7, "lifetime_ps": 20, "percent_of_heat": 1.7}], "heat_capacity_weighted_anharmonic_linewidth_percent_of_frequency": 3.4, "cubic_forces_at_classical_thermal_displacements_percent_of_harmonic": 22, "four_phonon_percent_of_heat_carrying_phonons_scattering": 7, "tunnelling_percent_of_conductivity": 17}, "ground_state": {"method": "r²SCAN", "program": "our DFT code", "energy_above_hull_meV_per_atom": 4, "magnetic_order_without_4f_moments": "none"}, "notes_on_the_results": {"notes": ["The direction of the lowest principal value lies 24° from the normal to b and c.", "The conductivity would be 7% higher without four-phonon scattering, and unchanged in the relaxation-time approximation.", "Our own correction for the longest sound waves, which phono3py's mesh samples poorly, gives 13% of the conductivity.", "The grains' walls are taken to scatter every phonon. The conductivity in grains includes 0.31 W/(m K) of tunnelling, which was calculated again with the walls' scattering added to the modes' widths. The values by axis within one grain include tunnelling.", "Tunnelling isn't calculated again for the mean values without four-phonon scattering and with one isotope of each element, but is held at 0.31 W/(m K).", "By the fitted force constants, the lowest optical mode at Γ is 65 cm⁻¹, with 84% of its kinetic energy on Sm (79% on Sm1) and 15% on S (14% on S1); and the lowest mode of the waves that double the cell, at q = (1/2, 0, 0), is 48 cm⁻¹, moving the atoms mostly along c, with 84% of its kinetic energy on Sm (72% on Sm1 and 12% on Sm2) and 10% on S. A mode can be low because its atoms are heavy, so these shares needn't show which atom is held most loosely.", "A separate calculation of its harmonic spectrum, by frozen waves, found no imaginary mode at its own wavevectors.", "The remaining notes are on the crystal's structure and ground state.", "Learned potentials relaxed some other structures of this formula and put them higher, and DFT didn't calculate them, so one may still be lower."]}, "run_times": {"this_property": ["Drawing of randomly displaced supercells: 2 s on 4 vCPUs (AMD EPYC).", "Our DFT code, r²SCAN single point, 72 runs: from 6 s (60 atoms, 4 k-points) to 48 s (100 atoms, 4 k-points) on 16 vCPUs, summing to 24 min.", "Our DFT code, r²SCAN single point, 2 runs (100 atoms, 1 k-point): 51 to 57 s each on 4 vCPUs (Intel Xeon).", "Our DFT code, r²SCAN DFPT permittivity and Born charges with their ground state (20 atoms, 40 k-points, 192-point k-mesh for the field's response in a reduced basis): 9.7 min on 16 vCPUs (Intel Xeon).", "phono3py and FourPhonon, phonon Boltzmann transport with three-phonon scattering and randomly sampled four-phonon processes, after a fit of force constants to given forces (20 atoms, 343 three-phonon q-points): 7.1 min on 16 vCPUs (AMD EPYC).", "Together these used 11 vCPU-hours."]}}